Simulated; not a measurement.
{"formula": "Hf4TiZn", "space_group": "P4/mmm", "property": "electric field gradients and quadrupole couplings", "method": {"name": "r²SCAN", "program": "dft", "known_error": "In our tests on 74 crystals, none a known magnet or with a U, 83 quadrupole couplings lay typically 10% from the measured ones, but small ones can be far off, and in four salts with nearly degenerate d orbitals Fe's Mössbauer splittings were mostly 1.6 to 3 times too large."}, "notes": ["The gradients are for atoms at rest. Vzz is the tensor's principal value of largest size. A coupling is the size of eQVzz/h, for the isotope's tabulated quadrupole moment Q (Stone, IAEA, INDC(NDS)-0833, 2021). A site's number counts its element's sites in the structure's order.", "Spin–orbit coupling is left out, which can move the gradients at and beside Hf. In our tests it moved some heavy elements' by next to nothing, and Bi's in Bi₂Se₃ by over half.", "The gradients are those of the magnetic state, whose order, uneven filling of the orbitals or slight distortion can give a site a gradient or an asymmetry that the structure's symmetry forbids. Where it makes a site's atoms differ, the largest is given. An NQR line leaves out the hyperfine field of that order, which would split it.", "The remaining notes are on the crystal's structure and ground state.", "r²SCAN can give a metal moments that are too large, or that the real one lacks, and can choose the wrong order."], "caution": "Some of these results are doubtful; see the notes after them.", "structure": {"cell": {"a": 3.211, "c": 11.82}, "sites": [["Hf", "2g", 0, 0, 0.3491], ["Hf", "2h", 0.5, 0.5, 0.1712], ["Ti", "1a", 0, 0, 0], ["Zn", "1d", 0.5, 0.5, 0.5]], "relaxed_in": "r²SCAN", "starting_structure": "a calculated one from the Alexandria database"}, "values": {"sites": {"Hf1": {"Vzz_1e21_V_per_m2": 3.59, "asymmetry": 0.0, "isotope": "177Hf", "quadrupole_coupling_size_MHz": 292, "highest_NQR_line_MHz": 62.6}, "Hf2": {"Vzz_1e21_V_per_m2": -2.16, "asymmetry": 0.0, "isotope": "177Hf", "quadrupole_coupling_size_MHz": 176, "highest_NQR_line_MHz": 37.8}, "Ti": {"Vzz_1e21_V_per_m2": 0.25, "asymmetry": 0.0, "isotope": "49Ti", "quadrupole_coupling_size_MHz": 1.48, "highest_NQR_line_MHz": 0.317}, "Zn": {"Vzz_1e21_V_per_m2": -1.49, "asymmetry": 0.0, "Vzz_axis": "along c", "isotope": "67Zn", "quadrupole_coupling_size_MHz": 4.4, "highest_NQR_line_MHz": 1.32}}}, "ground_state": {"method": "r²SCAN", "program": "dft", "energy_above_hull_meV_per_atom": 52, "magnetic_order": "antiferromagnetic"}, "notes_on_the_results": {"notes": ["At Hf1, Hf2 and Ti, a coarser mesh of k-points may change the gradient by up to a quarter, or by 0.04 × 10²¹ V/m² where it is small."]}, "run_times": {"this_property": ["r²SCAN single point with electric field gradients, 2 runs (12 atoms, spin-polarised): 33 s (384 k-points) and 69 s (768 k-points) on 16 vCPUs."]}}